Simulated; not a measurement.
{"formula": "MnCuSb", "space_group": "F-43m", "property": "surface energy and work function", "of": {"face": "(1 1 0)", "termination": "half a plane of MnCuSb, with MnCuSb at 2.15 Å beneath it as cut"}, "method": {"name": "r²SCAN on a slab", "program": "dft", "known_error": "In our r²SCAN tests on four faces of Fe and Ni, work functions were 0.25 to 1.0 eV too low, and Fe's mean surface energy matched measurement; other magnets' are untested."}, "notes": ["The slab was started in the crystal's magnetic order, and no other was tried at the face.", "The surface stress is rough: in our test on one face of a metal, it went from 0.8 to 1.9 N/m with the mesh and the thickness.", "The moments are sizes, for each element's outermost atoms, however deep those lie. Each is within a sphere whose radius is about 0.4 of its atom's shortest bond, so a change in that bond at the face changes the value by that alone.", "The cut leaves half of one plane on each side, and a face that ends in a whole plane can have very different values.", "The cut breaks 19.1 Mn–Sb (3.04 Å), 7.6 Cu–Sb (2.64 Å) and 7.6 Mn–Cu (2.64 Å) bonds per nm², for the two new faces together.", "The slab is bare and stoichiometric. A learned potential (PET-OMat) chose its cut and starting positions, from which r²SCAN relaxed it. A reconstruction may have been missed, and no other thickness was tried.", "The values leave out spin–orbit coupling.", "The remaining notes are on the crystal's structure and ground state.", "r²SCAN can give a metal moments that are too large, or that the real one lacks, and can choose the wrong order.", "r²SCAN's large moments on Mn made several metals' volumes over 5% too large in our tests."], "structure": {"cell": {"a": 6.086}, "sites": [["Mn", "4a", 0, 0, 0], ["Cu", "4c", 0.25, 0.25, 0.25], ["Sb", "4b", 0.5, 0.5, 0.5]], "relaxed_in": "r²SCAN", "starting_structure": "a calculated one from the Materials Project", "slab": {"atoms": 36, "thickness_A": 12.9, "surface_cell": {"a": 4.3, "b": 12.17, "gamma": 90.0}}}, "values": {"surface_energy_J_per_m2": 0.96, "work_function_eV": 4.41, "tensile_surface_stress_averaged_over_directions_N_per_m": 0.2, "outer_atoms_move_out_from_slab_middle_A": {"Cu": -0.3, "Mn": -0.57, "Sb": 0.11}, "moment_within_spheres_of_topmost_atoms_μB": {"Mn": 4.06}, "their_moment_within_spheres_in_the_crystal_μB": {"Mn": 4.2}}, "ground_state": {"method": "r²SCAN", "program": "dft", "energy_above_hull_meV_per_atom": 28, "magnetic_order": "antiferromagnetic"}, "notes_on_the_results": {"notes": ["Another cut of this face gives 0.89 J/m²."]}, "run_times": {"this_property": ["The learned potential PET-OMat, first guess at the structure, which DFT may not use (6 atoms): 10 s on 4 vCPUs (AMD EPYC).", "The learned potential PET-OMat, screening and relaxations of candidate slabs, 3 runs (at most 96 atoms): from 31 s (1 face) to 2.2 min (7 faces) on 16 vCPUs (AMD EPYC), summing to 3.2 min.", "r²SCAN relaxation in a fixed cell, 4 runs (spin-polarised, cell with vacuum): from 77 s (18 atoms, 54 k-points, 4 steps) to 7.4 min (36 atoms, 25 k-points, 4 steps) on 16 vCPUs (Intel Xeon), summing to 14 min.", "r²SCAN single point, 8 runs (spin-polarised): from 32 s (18 atoms, 117 k-points, cell with vacuum) to 2.8 min (18 atoms, 104 k-points, cell with vacuum) on 16 vCPUs, summing to 9.7 min.", "Together these used 7.2 vCPU-hours.", "These runs were for 4 cuts of its faces together."]}}